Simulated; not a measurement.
{"formula": "MnO2", "space_group": "I4/m", "property": "effective masses", "method": {"name": "r²SCAN+U without spin–orbit coupling or phonons, as the bare bands' conductivity masses, averaged over each edge's carriers at 300 K", "program": "The DFT code and BoltzTraP2 26.3.1"}, "notes": ["A carrier's mass is the harmonic mean over directions.", "The distance to the next band is the least at one k-point, among the states within 0.1 eV of the edge.", "The moments are held in their order, which a real crystal may have lost at 300 K. Another order, even of nearly the same energy, can halve or double a heavy mass.", "These masses can depend strongly on the U, and with the same U two codes differed by a quarter in one of our tests. Real carriers in such a crystal may hop as small polarons, which are left out.", "Coordinates of k are in the reciprocal axes of the conventional cell.", "The remaining notes are on the crystal's structure and ground state.", "In our tests on oxides, the gap in r²SCAN with a U missed measured ones by 0.5 eV on average, and was about as often too wide as too narrow.", "r²SCAN+U can choose the wrong magnetic order, or give one to a crystal that really has none."], "caution": "Some of these results are doubtful; see the notes after them.", "values": {"electron_mass_mₑ": 2.1, "electron_masses_by_direction_mₑ": {"in the ab plane": 2.7, "along c": 1.4}, "electron_density_of_states_mass_mₑ": 2.0, "effective_density_of_conduction_states_at_300_K_per_cm3": 7.2e+19, "conduction_bottom_at": "zone-boundary point k = (0.5, 0.5, 0)", "distance_to_the_next_conduction_band_of_its_spin_eV": 0.43, "hole_mass_mₑ": 3.1, "hole_masses_by_direction_mₑ": {"in the ab plane": 2.7, "along c": 4.6}, "hole_density_of_states_mass_mₑ": 3.4, "effective_density_of_valence_states_at_300_K_per_cm3": 1.6e+20, "valence_top_at": "zone-boundary point k = (1, 0, 0)", "distance_to_the_next_valence_band_of_its_spin_eV": 0.28}, "structure": {"cell": {"a": 9.717, "c": 2.863}, "sites": [["Mn", "8h", 0.1513, 0.3323, 0], ["O", "8h", 0.0426, 0.6624, 0], ["O", "8h", 0.2966, 0.6555, 0]], "relaxed_in": "r²SCAN+U (U = 1.7 eV on Mn)", "starting_structure": "a calculated one from the Materials Project"}, "ground_state": {"method": "r²SCAN+U", "program": "dft", "energy_above_hull_meV_per_atom": 8, "magnetic_order": "antiferromagnetic"}, "notes_on_the_results": {"notes": ["The remaining notes are on the crystal's structure and ground state.", "The crystal lies 8 meV per atom above another structure of this formula, a measured one (COD 1514234) in space group P4_2/mnm."], "on_the_method": {"known_error": "We have no test on magnets or on bands as narrow as its holes', whose masses depend strongly on the functional and the U, and whose real carriers often hop as small polarons."}}, "run_times": {"this_property": ["r²SCAN+U single point with band energies, 5 runs (12 atoms, 324 k-points, spin-polarised): from 11 s (bands at 104 k-points) to 23 s (bands at 320 k-points) on 16 vCPUs (AMD EPYC), summing to 96 s.", "BoltzTraP2, band interpolation and Boltzmann transport (12 atoms, 8 bands, 560 irreducible k-points): 8 s on 4 vCPUs (AMD EPYC).", "Together these used 26 vCPU-minutes."]}}